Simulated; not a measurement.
{"formula": "Y6FeSb2", "space_group": "P-62m", "property": "a calculation that gave no result", "of": {"calculation": "harmonic phonons", "settings": {"functional": "r2SCAN", "listed": true}}, "method": {"name": "harmonic phonons, for the crystal as relaxed in r²SCAN+rVV10", "program": "dft"}, "notes": ["The remaining notes are on the crystal's structure and ground state.", "r²SCAN puts the magnetic metals Cr, Fe and Co too low in energy beside many of their compounds, so one that has been made can seem unstable, most of all where that element is among its competing phases.", "r²SCAN+rVV10 can give a metal moments that are too large, or that the real one lacks, and can choose the wrong order."], "caution": "Some of these results are doubtful; see the notes after them.", "structure": {"cell": {"a": 8.225, "c": 4.175}, "sites": [["Y", "3f", 0.4041, 0, 0], ["Y", "3g", 0.7615, 0, 0.5], ["Fe", "1a", 0, 0, 0], ["Sb", "2d", "1/3", "2/3", 0.5]], "relaxed_in": "r²SCAN+rVV10", "starting_structure": "a measured one from the Crystallography Open Database"}, "ground_state": {"method": "r²SCAN+rVV10", "program": "dft", "energy_above_hull_meV_per_atom": 27, "magnetic_order": "antiferromagnetic"}, "notes_on_the_results": {"notes": ["Those differ slightly, which adds to the error of any difference between the runs, and can by itself fail a check.", "No spectrum is given, since one of its calculations didn't finish.", "The remaining notes are on the crystal's structure and ground state.", "In its magnetic order, a distortion shifts atoms by up to 0.06 Å, which is averaged out in the structure that is given."]}, "run_times": {"this_calculation": ["r²SCAN+rVV10 single point, 36 runs (36 atoms, 48 k-points, spin-polarised): 4.4 to 14 min each on 16 vCPUs (Intel Xeon), summing to 4.5 h.", "r²SCAN+rVV10 single point (72 atoms, 24 k-points, spin-polarised): 4.0 h on 16 vCPUs (Intel Xeon).", "r²SCAN+rVV10 single point, unfinished (72 atoms, 24 k-points, spin-polarised): 5.0 h on 16 vCPUs (Intel Xeon).", "Together these used 217 vCPU-hours."]}}